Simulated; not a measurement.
{"formula": "Cs3GeTe3", "space_group": "C2/c", "property": "orbital make-up of the electronic states", "method": {"name": "r²SCAN+rVV10, with Löwdin's projections of the states", "program": "our DFT code", "known_error": "In our tests on 61 crystals, our DFT code and VASP agreed within 0.05 eV on a centre and 1 point on a share nine times in ten, but another choice of orbitals often changes a share by 10 to 60% of itself, and typically moves a centre by 0.1 eV, or by 0.3 for an early metal's d and 0.7 for a metal's p."}, "notes": ["Our DFT code projects the states on free atoms' orbitals, made orthogonal by Löwdin's method, and our own script averages over energy, so counts and shares are approximate.", "A shell's centre is the mean energy of the middle 80% of its filled states, over all its element's atoms, and its marks are the means around their 10% and 90% points. Its count includes its share of the bonds, so a formally empty shell has one too.", "Energies are from the valence-band top, and states are counted down to −17 eV. A shell may have gaps between its marks, so its centre is a mean and needn't be a level. Weight in a distant band can pull a mark far out, and the centre too.", "The shares of the highest filled and the lowest empty state are means over any states that are degenerate with them. Those within 0.3 eV can differ, since a flatter band nearby can outweigh that state.", "The rest of the states lies in shells that aren't named, such as most elements' outer s, or in no orbital, as between the atoms. Most metals' empty p shells aren't projected on, so their neighbours' counts and shares take in part of that weight.", "The empty d shell of Cs isn't projected on, so the other atoms' shares take in part of that weight.", "These states are calculated without spin–orbit coupling, which would split Cs 5p and Te 5p.", "The remaining notes are on the crystal's structure and ground state.", "The gap in r²SCAN+rVV10 is typically 20 to 30% too narrow, by our tests."], "caution": "The crystal's structure or ground state is in some doubt; see the notes after the results.", "structure": {"cell": {"a": 17.091, "b": 14.255, "c": 10.082, "beta": 97.01}, "sites": [["Cs", "4e", 0, 0.0823, 0.25], ["Cs", "4e", 0, 0.3915, 0.25], ["Cs", "8f", 0.0912, 0.3169, 0.6281], ["Cs", "8f", 0.2094, 0.0318, 0.6754], ["Ge", "8f", 0.1825, 0.2583, 0.0421], ["Te", "8f", 0.0832, 0.1398, 0.9223], ["Te", "8f", 0.1284, 0.4267, 0.9832], ["Te", "8f", 0.1903, 0.2305, 0.2998]], "relaxed_in": "r²SCAN+rVV10", "starting_structure": "a measured one from the Crystallography Open Database"}, "values": {"filled_shells": {"Cs 5p": {"electrons_per_atom": 6.0, "centre_eV": -8.39, "lower_mark_eV": -8.8, "upper_mark_eV": -8.1}, "Ge 4s": {"electrons_per_atom": 1.4, "centre_eV": -8.5, "lower_mark_eV": -11.5, "upper_mark_eV": -5.3}, "Ge 4p": {"electrons_per_atom": 2.5, "centre_eV": null, "lower_mark_eV": null, "upper_mark_eV": -1.7}, "Te 5s": {"electrons_per_atom": 1.8, "centre_eV": -9.78, "lower_mark_eV": -11.2, "upper_mark_eV": -6.7}, "Te 5p": {"electrons_per_atom": 4.8, "centre_eV": -1.03, "lower_mark_eV": -3.4, "upper_mark_eV": -0.2}}, "shares_within_0.3_eV_of_the_valence_band_top_percent": {"Te 5p": 92, "Ge 4p": 2, "Ge 4s": 1, "the rest": 5}, "shares_within_0.3_eV_of_the_conduction_band_bottom_percent": {"Te 5p": 53, "Ge 4s": 27, "Te 5s": 3, "Ge 4p": 2, "the rest": 14}, "shares_of_the_highest_filled_state_percent": {"Te 5p": 94, "Ge 4p": 1, "the rest": 4}, "shares_of_the_lowest_empty_state_percent": {"Te 5p": 49, "Ge 4s": 28, "Te 5s": 4, "Ge 4p": 2, "the rest": 17}}, "ground_state": {"method": "r²SCAN+rVV10", "program": "our DFT code", "energy_above_hull_meV_per_atom": 0, "magnetic_order": "none"}, "notes_on_the_results": {"notes": ["Part of Ge 4p lies far down, among the s bands, which pull its lower mark down to −10.0 eV, and can pull its centre too, which comes out at −3.78 eV, so neither is given as a value.", "The highest energy at which Cs 5p holds most of the states is −7.99 eV, and the next band begins 0.35 eV above that.", "The remaining notes are on the crystal's structure and ground state.", "Learned potentials relaxed some other structures of this formula and put them higher, and DFT didn't calculate them, so one may still be lower."]}, "run_times": {"this_property": ["Our DFT code, r²SCAN+rVV10 single point with density of states (28 atoms, 3×3×3 k-mesh, 150-point k-mesh for the density of states): 2.9 min on 16 vCPUs (AMD EPYC)."]}}